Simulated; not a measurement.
{"material": "amorphous SiO₂/largely crystalline HfO₂ with an oxide layer of 75% Sn and 25% Y", "family": "dipole layers between amorphous silica and largely crystalline hafnia", "design": {"dopant": "Sn", "codopant": "Y", "share": 25}, "added_cations_1e14_per_cm2": {"Sn": 5.44, "Y": 1.81}, "method": "Learned potentials made this structure. NEP89 quenched the two films, and PET-MAD relaxed them, and then, with every mass set to 25 u, melted the middle of the stack at 5000 K, held it at 3200 K for 4.5 ps, cooled it to 1400 K in 9 ps and then to 100 K, and relaxed it. r²SCAN at 500 eV (PAW, Γ point, dipole correction) then relaxed it for up to 12 steps, towards 0.12 eV/Å. Atoms tagged 0 stayed where the potentials put them, and those tagged 2 moved as one body. The undoped stacks' and crystalline oxides' values were calculated beforehand in the DFT code, with the same PAW files. A threshold shift is the vacuum step of a blank, which is the same stack with a layer of HfO₂, less this stack's.", "check_against_measurements": "This method missed its check: for six elements, differences between mean shifts were 0.32 V off, where 0.25 was allowed and predicting no change gives 0.44. That supports a large change's direction, and not its size. The other quantities are unchecked. No measured shift was compared for Sn. Measured with Y alone, in other stacks: −0.14 V for 0.1 nm of its oxide, and −0.22 V for 0.7 nm (Zheng et al., IEEE Transactions on Electron Devices, 2022).", "limits": "There is no silicon channel, gate metal or fixed charge, and the layer was put at the interface by hand. The potentials have no explicit long-range electrostatics. PET-MAD's energies favour large dipoles more than r²SCAN's do, so it probably exaggerates differences between layers. The slab's free faces can set its gap. The melt's height is fixed by an assumed volume for each oxide, which the added thickness mostly repeats.", "note": "This is one small glass. Its step scatters from glass to glass by 0.6 to 1.2 V, depending on the layer, so only the mean of many is a prediction. A state's shares are as the DFT code divides it among the atoms, and another division would give other shares.", "zero_of_the_shifts": "The blank only adds HfO₂ to HfO₂, which should shift nothing, yet its vacuum step lies 0.26 ± 0.05 V from that of the stack with no layer, for an unknown cause. So the zero of these shifts is unsure by about that much, and those from the blank were mostly more negative than the measured ones. This layer's mean shift is negative from the blank and positive from the stack with no layer, so the calculation doesn't show which way it moves a threshold.", "threshold_shift_of_all_cells_V": {"mean": -0.056, "standard_error": 0.067, "cells": 123, "mean_from_the_stack_with_no_layer": 0.187}, "r2SCAN": {"vacuum_step_hafnia_less_silica_eV": -2.921, "slab_gap_eV": 2.676, "highest_filled_state_shares": {"O": 0.96, "Si": 0.03, "Hf": 0.0, "Sn": 0.01, "Y": 0.01}, "lowest_empty_state_shares": {"O": 0.56, "Si": 0.01, "Hf": 0.23, "Sn": 0.19, "Y": 0.01}, "threshold_shift_V": 1.281, "largest_force_left_eV_per_angstrom": 0.859, "dopants": {"Sn": {"effective_coordination_number": 5.09, "oxygen_bond_angstrom": 2.028, "share_of_its_oxygens_on_Si": 0.46, "share_of_its_oxygens_on_Hf": 0.46}, "Y": {"effective_coordination_number": 5.62, "oxygen_bond_angstrom": 2.314, "share_of_its_oxygens_on_Si": 0.36, "share_of_its_oxygens_on_Hf": 0.82}}, "Si_O_Si_bridges": 40, "oxygens_on_one_Si": 16, "O_O_bonds": 0}, "HSE06_on_that_structure": {"vacuum_step_hafnia_less_silica_eV": -3.124, "slab_gap_eV": 3.725}, "structure_from_the_learned_potentials": {"cell_angstrom": [10.5, 10.5, 29.0], "elements": "O O Si O Si O Si O O O O Si O Si O O Si O O O O O O Si O O O O Si O O O Si Si Si O O Si O O Si O Si O O Si Si O O Si O Si Si O Si Si O O O O O O O O O O O Si O O Si Si O O Hf Hf O O O Hf Hf O O O O Hf Hf O Hf O Hf Hf O O O O O O O Hf Hf O O O O O O O O O Hf Hf O O O Hf Hf O O Hf O Hf O O O O Hf O Hf Hf O Hf Hf O O O O O Hf O Hf O O O O O Sn Sn Sn O Sn O O O O Sn O O O O O O Y Sn O Y O", "tags": "00001100111011010101000000110000100001011011001110101111010001100100101011122122111212212221211121221111211112211212122221222111222112221212122111111111111111111111111", "positions_angstrom": [[2.664, 7.051, 7.322], [5.564, 3.476, 7.793], [6.219, 0.589, 6.823], [2.446, 10.055, 8.733], [1.588, 3.819, 13.968], [8.61, 0.722, 10.402], [6.163, 3.412, 6.293], [1.375, 8.033, 5.289], [6.466, 2.023, 10.226], [6.987, 7.123, 10.031], [0.143, 7.588, 11.9], [8.824, 4.387, 7.111], [3.995, 6.333, 12.291], [5.462, 2.728, 11.263], [7.292, 1.156, 7.935], [0.887, 3.296, 12.596], [5.41, 6.345, 5.799], [4.014, 7.096, 9.687], [6.736, 7.254, 5.49], [0.413, 9.821, 10.264], [0.376, 8.959, 7.541], [8.032, 5.595, 7.791], [9.531, 3.603, 8.351], [0.558, 3.048, 8.373], [3.46, 4.846, 8.372], [6.916, 9.828, 6.089], [1.099, 2.819, 15.198], [4.79, 1.58, 12.154], [0.179, 8.973, 5.942], [4.008, 6.889, 5.105], [3.392, 2.081, 8.393], [5.607, 4.732, 5.476], [0.229, 3.804, 11.222], [7.649, 8.38, 6.281], [3.836, 6.4, 8.249], [9.908, 4.815, 5.97], [5.872, 1.86, 5.826], [8.526, 0.018, 11.859], [5.21, 6.528, 7.398], [1.344, 7.578, 9.514], [5.839, 0.879, 16.141], [7.77, 8.082, 7.891], [3.977, 7.568, 11.28], [9.452, 6.735, 9.606], [9.162, 8.438, 5.643], [3.307, 0.58, 7.771], [8.053, 6.828, 8.845], [7.939, 9.015, 11.69], [0.753, 5.312, 10.871], [0.934, 4.253, 5.865], [9.117, 3.776, 11.473], [4.21, 3.451, 8.657], [7.237, 0.813, 9.528], [6.534, 9.851, 9.694], [1.137, 9.127, 8.991], [6.695, 8.583, 10.711], [0.987, 2.714, 5.243], [4.441, 3.502, 10.27], [1.383, 4.032, 7.394], [1.86, 5.415, 5.232], [4.829, 0.07, 7.519], [0.833, 2.933, 9.962], [8.978, 3.068, 14.492], [2.594, 0.757, 6.316], [7.766, 3.491, 6.311], [6.178, 3.894, 12.188], [0.278, 0.039, 5.436], [2.464, 6.873, 5.702], [5.353, 8.426, 11.537], [0.528, 1.597, 7.625], [0.305, 6.797, 10.465], [1.073, 1.298, 6.095], [8.263, 2.061, 18.334], [3.177, 3.731, 13.834], [1.405, 5.334, 19.765], [2.473, 8.68, 23.474], [1.002, 8.683, 22.081], [7.988, 10.244, 19.345], [8.973, 8.691, 21.873], [2.475, 1.678, 23.473], [4.044, 8.526, 19.602], [10.446, 8.898, 18.061], [3.163, 4.896, 19.126], [1.327, 10.432, 23.895], [8.669, 6.057, 13.489], [2.474, 5.176, 23.471], [10.39, 3.43, 22.358], [0.862, 3.407, 20.284], [7.727, 5.182, 23.458], [3.772, 6.929, 23.844], [5.137, 6.931, 22.368], [9.527, 0.491, 18.146], [3.77, 10.43, 23.849], [5.565, 2.985, 20.046], [5.685, 1.69, 17.618], [9.834, 0.102, 16.106], [8.974, 1.681, 21.876], [2.03, 0.607, 12.972], [1.005, 5.179, 22.075], [5.134, 10.43, 22.371], [2.187, 2.043, 16.637], [5.79, 9.804, 16.404], [5.572, 10.117, 20.124], [3.116, 2.008, 18.709], [3.719, 8.684, 21.888], [0.686, 1.596, 18.112], [10.445, 6.999, 20.237], [0.331, 5.441, 18.125], [4.881, 7.959, 17.904], [6.249, 8.682, 22.075], [5.138, 3.43, 22.368], [6.302, 6.533, 17.284], [7.781, 7.511, 18.598], [6.251, 1.679, 22.081], [2.321, 0.176, 16.035], [10.392, 6.931, 22.357], [0.966, 8.723, 19.793], [9.024, 6.934, 23.826], [6.581, 10.429, 23.893], [7.726, 8.682, 23.46], [8.977, 5.183, 21.873], [8.975, 1.133, 14.43], [1.327, 3.431, 23.895], [9.022, 10.434, 23.836], [3.723, 1.678, 21.887], [0.072, 0.092, 20.185], [7.23, 8.611, 20.16], [0.945, 8.613, 14.005], [7.728, 1.68, 23.464], [10.389, 10.434, 22.361], [3.771, 3.426, 23.844], [9.588, 6.844, 17.636], [4.367, 3.61, 18.38], [6.251, 5.182, 22.074], [6.582, 3.434, 23.889], [1.329, 6.928, 23.889], [2.443, 7.339, 19.76], [9.022, 3.432, 23.829], [6.598, 1.438, 19.385], [3.723, 5.177, 21.888], [1.681, 1.563, 19.922], [1.005, 1.682, 22.079], [6.583, 6.933, 23.888], [3.534, 3.462, 16.621], [5.989, 4.668, 17.672], [4.687, 1.416, 15.154], [4.255, 8.55, 15.91], [1.169, 9.53, 12.119], [10.424, 6.835, 13.842], [7.36, 1.343, 15.708], [0.965, 9.176, 15.937], [5.281, 6.796, 15.59], [2.568, 10.002, 19.693], [10.127, 7.532, 15.844], [4.171, 9.196, 14.067], [3.879, 0.557, 13.52], [2.824, 8.653, 11.532], [5.554, 7.324, 20.279], [8.168, 5.789, 16.75], [2.464, 8.058, 16.62], [9.896, 0.022, 12.782], [1.127, 5.361, 14.274], [4.743, 5.11, 13.807], [7.999, 4.241, 13.077], [6.684, 4.357, 14.675], [7.647, 3.61, 16.381], [7.661, 0.873, 12.967]]}, "structure_after_r2SCAN": {"cell_angstrom": [10.5, 10.5, 29.0], "elements": "O O Si O Si O Si O O O O Si O Si O O Si O O O O O O Si O O O O Si O O O Si Si Si O O Si O O Si O Si O O Si Si O O Si O Si Si O Si Si O O O O O O O O O O O Si O O Si Si O O Hf Hf O O O Hf Hf O O O O Hf Hf O Hf O Hf Hf O O O O O O O Hf Hf O O O O O O O O O Hf Hf O O O Hf Hf O O Hf O Hf O O O O Hf O Hf Hf O Hf Hf O O O O O Hf O Hf O O O O O Sn Sn Sn O Sn O O O O Sn O O O O O O Y Sn O Y O", "tags": "00001100111011010101000000110000100001011011001110101111010001100100101011122122111212212221211121221111211112211212122221222111222112221212122111111111111111111111111", "positions_angstrom": [[2.664, 7.051, 7.322], [5.564, 3.476, 7.793], [6.219, 0.589, 6.823], [2.446, 10.055, 8.733], [1.51, 3.854, 13.884], [8.68, 0.613, 10.272], [6.163, 3.412, 6.293], [1.375, 8.033, 5.289], [6.655, 2.123, 10.259], [6.976, 7.078, 9.994], [0.237, 7.671, 11.819], [8.824, 4.387, 7.111], [4.004, 6.197, 12.3], [5.593, 2.807, 11.248], [7.292, 1.156, 7.935], [0.749, 3.369, 12.562], [5.41, 6.345, 5.799], [4.076, 7.037, 9.699], [6.736, 7.254, 5.49], [0.399, 9.8, 10.181], [0.376, 8.959, 7.541], [8.032, 5.595, 7.791], [9.531, 3.603, 8.351], [0.558, 3.048, 8.373], [3.46, 4.846, 8.372], [6.916, 9.828, 6.089], [0.958, 3.214, 15.282], [4.994, 1.702, 12.214], [0.179, 8.973, 5.942], [4.008, 6.889, 5.105], [3.392, 2.081, 8.393], [5.607, 4.732, 5.476], [0.184, 3.898, 11.138], [7.649, 8.38, 6.281], [3.836, 6.4, 8.249], [9.908, 4.815, 5.97], [5.872, 1.86, 5.826], [8.641, -0.127, 11.711], [5.21, 6.528, 7.398], [1.394, 7.577, 9.454], [5.983, 1.114, 15.992], [7.77, 8.082, 7.891], [4.052, 7.454, 11.295], [9.471, 6.77, 9.581], [9.162, 8.438, 5.643], [3.307, 0.58, 7.771], [8.061, 6.823, 8.827], [8.043, 8.882, 11.583], [0.803, 5.368, 10.845], [0.934, 4.253, 5.865], [9.076, 3.975, 11.339], [4.21, 3.451, 8.657], [7.244, 0.812, 9.526], [6.464, 9.886, 9.786], [1.156, 9.115, 8.936], [6.698, 8.533, 10.696], [0.987, 2.714, 5.243], [4.53, 3.511, 10.257], [1.383, 4.032, 7.394], [1.86, 5.415, 5.232], [4.829, 0.07, 7.519], [0.833, 2.967, 9.963], [8.934, 3.17, 14.19], [2.594, 0.757, 6.316], [7.766, 3.491, 6.311], [6.235, 3.987, 12.253], [0.278, 0.039, 5.436], [2.464, 6.873, 5.702], [5.444, 8.262, 11.622], [0.528, 1.597, 7.625], [0.337, 6.84, 10.402], [1.073, 1.298, 6.095], [8.676, 2.29, 18.036], [3.052, 3.198, 13.932], [1.863, 5.505, 19.278], [2.84, 8.842, 22.912], [1.369, 8.845, 21.518], [8.364, 10.451, 18.938], [9.34, 8.853, 21.311], [2.842, 1.84, 22.911], [4.439, 8.67, 18.832], [10.824, 9.139, 17.634], [3.652, 5.161, 18.741], [1.694, 10.593, 23.332], [8.979, 6.213, 13.47], [2.841, 5.338, 22.909], [10.757, 3.591, 21.796], [1.301, 3.569, 19.755], [8.094, 5.343, 22.896], [4.139, 7.09, 23.282], [5.504, 7.092, 21.806], [9.918, 0.69, 17.775], [4.137, 10.591, 23.287], [5.91, 3.259, 19.666], [6.092, 2.023, 17.38], [10.029, 0.256, 15.756], [9.34, 1.842, 21.314], [2.097, 0.815, 12.442], [1.372, 5.34, 21.513], [5.501, 10.592, 21.808], [2.662, 2.477, 16.076], [5.819, 10.082, 16.355], [5.941, 10.314, 19.587], [3.504, 2.322, 18.054], [4.086, 8.846, 21.326], [1.136, 1.685, 17.616], [10.824, 7.18, 19.642], [0.889, 5.594, 17.619], [5.382, 7.855, 17.28], [6.616, 8.843, 21.512], [5.505, 3.591, 21.805], [6.824, 6.534, 16.408], [8.116, 7.693, 17.99], [6.618, 1.84, 21.519], [2.395, 0.642, 15.271], [10.759, 7.092, 21.794], [1.43, 8.932, 19.289], [9.391, 7.095, 23.264], [6.948, 10.59, 23.33], [8.093, 8.843, 22.897], [9.344, 5.344, 21.311], [9.042, 1.213, 14.128], [1.694, 3.592, 23.332], [9.389, 10.595, 23.274], [4.09, 1.839, 21.325], [0.487, 0.275, 19.692], [7.552, 8.759, 19.554], [1.4, 8.697, 13.818], [8.095, 1.841, 22.902], [10.756, 10.595, 21.799], [4.138, 3.588, 23.281], [10.013, 6.951, 17.347], [4.815, 3.915, 17.942], [6.618, 5.343, 21.511], [6.949, 3.596, 23.327], [1.696, 7.089, 23.327], [2.868, 7.532, 19.259], [9.388, 3.594, 23.267], [7.022, 1.674, 19.13], [4.09, 5.338, 21.325], [2.144, 1.737, 19.35], [1.372, 1.843, 21.517], [6.95, 7.094, 23.325], [3.957, 4.094, 16.145], [6.497, 4.923, 17.402], [4.745, 1.749, 15.171], [4.609, 8.686, 15.479], [1.338, 9.599, 11.932], [10.786, 6.936, 13.696], [7.485, 1.415, 15.433], [1.267, 9.484, 15.633], [5.458, 6.959, 14.946], [2.999, 10.228, 19.17], [10.504, 7.719, 15.585], [4.472, 9.654, 13.819], [3.723, 0.959, 13.478], [2.911, 8.55, 11.474], [5.848, 7.538, 19.726], [8.767, 5.757, 16.431], [2.9, 8.697, 16.549], [9.997, -0.056, 12.657], [1.566, 5.471, 13.995], [4.656, 4.974, 13.863], [8.058, 4.554, 12.975], [6.86, 4.877, 14.728], [8.065, 3.669, 16.224], [7.731, 0.745, 12.769]]}, "run_times": ["melt and quench of 2 cells with the learned potential PET-MAD, 64 runs (167 atoms): 2,192 to 5,399 s each on 4 vCPUs (AMD EPYC, Intel Xeon).", "r²SCAN relaxation, 127 runs (167 atoms): 117 to 1,279 s each on 16 vCPUs (AMD EPYC, Intel Xeon).", "HSE06 single point, 4 runs (167 atoms): 496 to 995 s each on 16 vCPUs (AMD EPYC, Intel Xeon)."]}